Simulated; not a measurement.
{"formula": "Na2Be2F7", "space_group": "C2/m", "property": "orbital make-up of the electronic states", "method": {"name": "r²SCAN, with Löwdin's projections of the states", "program": "our DFT code", "known_error": "In our tests on 61 crystals, our DFT code and VASP agreed within 0.05 eV on a centre and 1 point on a share nine times in ten, but another choice of orbitals often changes a share by 10 to 60% of itself, and typically moves a centre by 0.1 eV, or by 0.3 for an early metal's d and 0.7 for a metal's p."}, "notes": ["Our DFT code projects the states on free atoms' orbitals, made orthogonal by Löwdin's method, and our own script averages over energy, so counts and shares are approximate.", "A shell's centre is the mean energy of the middle 80% of its filled states, over all its element's atoms, and its marks are the means around their 10% and 90% points. Its count includes its share of the bonds, so a formally empty shell has one too.", "What a shell has below the lowest energy that is counted, as in the 2s bands of N, O and F, is left out, so its count can be short.", "Energies are from the valence-band top, and states are counted down to −12 eV. A shell may have gaps between its marks, so its centre is a mean and needn't be a level. Weight in a distant band can pull a mark far out, and the centre too.", "The shares of the highest filled and the lowest empty state are means over any states that are degenerate with them. Those within 0.3 eV can differ, since a flatter band nearby can outweigh that state.", "The rest of the states lies in shells that aren't named, such as most elements' outer s, or in no orbital, as between the atoms. Most metals' empty p shells aren't projected on, so their neighbours' counts and shares take in part of that weight.", "The remaining notes are on the crystal's structure and ground state.", "Where the moments lie on non-metals, the gap in r²SCAN can be far narrower than a hybrid functional's.", "r²SCAN can choose the wrong magnetic order, or give one to a crystal that really has none."], "caution": "The crystal's structure or ground state is in some doubt; see the notes after the results.", "values": {"filled_shells": {"F 2p": {"electrons_per_atom": 5.6, "centre_eV": -1.66, "lower_mark_eV": -3.8, "upper_mark_eV": -0.3}}, "shares_within_0.3_eV_of_the_valence_band_top_percent": {"F 2p": 99, "the rest": 1}, "shares_within_0.3_eV_of_the_conduction_band_bottom_percent": {"F 2p": 98, "the rest": 2}, "shares_of_the_highest_filled_state_percent": {"F 2p": 100}, "shares_of_the_lowest_empty_state_percent": {"F 2p": 97, "the rest": 3}, "other_spins_edge_below_the_valence_band_top_eV": 0.03, "other_spins_edge_above_the_conduction_band_bottom_eV": 6.92, "top_and_bottom_have_opposite_spins": false}, "structure": {"cell": {"a": 6.542, "b": 9.635, "c": 4.531, "beta": 98.3}, "sites": [["Na", "4g", 0, 0.2995, 0], ["Be", "4i", 0.1972, 0, 0.3448], ["F", "2c", 0, 0, 0.5], ["F", "4i", 0.3911, 0, 0.6319], ["F", "8j", 0.2186, 0.1328, 0.1797]], "relaxed_in": "r²SCAN", "starting_structure": "a calculated one from the Alexandria database"}, "ground_state": {"method": "r²SCAN", "program": "our DFT code", "energy_above_hull_meV_per_atom": 63, "magnetic_order": "ferromagnetic", "kind_of_order_is_decided_in_this_method": false}, "notes_on_the_results": {"notes": ["The remaining notes are on the crystal's structure and ground state.", "The crystal's relaxation moved far from the starting structure.", "The magnetic order is undecided, since the lowest states are too close to rank with confidence.", "The gap depends on the order: in r²SCAN and on the same k-points, another state, with opposed spins and no net moment, has a gap that is 0.11 eV wider."]}, "run_times": {"this_property": ["Our DFT code, r²SCAN single point with density of states (11 atoms, 150 k-points, 1,573-point k-mesh for the density of states, spin-polarised): 55 s on 16 vCPUs (Intel Xeon)."]}}